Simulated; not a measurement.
{"formula": "C16H12I2N4O2", "space_group": "P-1", "property": "orbital make-up of the electronic states", "method": {"name": "r²SCAN+rVV10, with Löwdin's projections of the states", "program": "our DFT code", "known_error": "In our tests on 61 crystals, our DFT code and VASP agreed within 0.05 eV on a centre and 1 point on a share nine times in ten, but another choice of orbitals often changes a share by 10 to 60% of itself, and typically moves a centre by 0.1 eV, or by 0.3 for an early metal's d and 0.7 for a metal's p."}, "notes": ["Our DFT code projects the states on free atoms' orbitals, made orthogonal by Löwdin's method, and our own script averages over energy, so counts and shares are approximate.", "A shell's centre is the mean energy of the middle 80% of its filled states, over all its element's atoms, and its marks are the means around their 10% and 90% points. Its count includes its share of the bonds, so a formally empty shell has one too.", "Energies are from the valence-band top, and states are counted down to −12 eV. A shell may have gaps between its marks, so its centre is a mean and needn't be a level. Weight in a distant band can pull a mark far out, and the centre too.", "The shares of the highest filled and the lowest empty state are means over any states that are degenerate with them. Those within 0.3 eV can differ, since a flatter band nearby can outweigh that state.", "The rest of the states lies in shells that aren't named, such as most elements' outer s, or in no orbital, as between the atoms.", "These states are calculated without spin–orbit coupling, which would split I 5p."], "caution": "Some of these results are doubtful; see the notes after them.", "values": {"filled_shells": {"C 2p": {"electrons_per_atom": 2.7, "centre_eV": -5.57, "lower_mark_eV": -9.9, "upper_mark_eV": -1.7}, "H 1s": {"electrons_per_atom": 0.6, "centre_eV": -6.78, "lower_mark_eV": -10.6, "upper_mark_eV": -3.9}, "O 2p": {"electrons_per_atom": 4.6, "centre_eV": -4.99, "lower_mark_eV": -9.5, "upper_mark_eV": -1.4}, "N 2p": {"electrons_per_atom": 3.3, "centre_eV": -4.93, "lower_mark_eV": -9.6, "upper_mark_eV": -1.4}, "I 5p": {"electrons_per_atom": 4.9, "centre_eV": -2.05, "lower_mark_eV": -4.8, "upper_mark_eV": -0.8}}, "shares_within_0.3_eV_of_the_valence_band_top_percent": {"C 2p": 50, "I 5p": 29, "O 2p": 17, "N 2p": 2, "the rest": 2}, "shares_within_0.3_eV_of_the_conduction_band_bottom_percent": {"N 2p": 61, "C 2p": 35, "I 5p": 1, "the rest": 2}, "shares_of_the_highest_filled_state_percent": {"C 2p": 46, "I 5p": 31, "O 2p": 18, "N 2p": 2, "the rest": 2}, "shares_of_the_lowest_empty_state_percent": {"N 2p": 61, "C 2p": 36, "I 5p": 1, "the rest": 2}}, "structure": {"cell": {"a": 9.211, "b": 10.186, "c": 10.716, "alpha": 89.45, "beta": 68.83, "gamma": 63.97}, "sites": [["C", "2i", -0.004, 0.1156, 0.3054], ["C", "2i", 0.0082, 0.1974, 0.0905], ["C", "2i", 0.014, 0.442, 0.7361], ["C", "2i", 0.0707, 0.8531, 0.7947], ["C", "2i", 0.0835, 0.4973, 0.6243], ["C", "2i", 0.1435, 0.13, 0.2915], ["C", "2i", 0.1566, 0.2118, 0.0786], ["C", "2i", 0.2261, 0.1793, 0.1781], ["C", "2i", 0.2487, 0.7329, 0.2326], ["C", "2i", 0.2663, 0.4348, 0.5592], ["C", "2i", 0.2877, 0.2698, 0.7192], ["C", "2i", 0.3328, 0.7758, 0.1168], ["C", "2i", 0.3495, 0.6072, 0.2739], ["C", "2i", 0.3702, 0.3194, 0.6082], ["C", "2i", 0.399, 0.424, 0.9192], ["C", "2i", 0.4701, 0.4743, 0.8045], ["H", "2i", 0.0115, 0.2626, 0.919], ["H", "2i", -0.0011, 0.5869, 0.5888], ["H", "2i", 0.0665, 0.922, 0.6059], ["H", "2i", 0.1276, 0.5113, 0.2105], ["H", "2i", 0.108, 0.7958, 0.291], ["H", "2i", 0.2178, 0.2512, -0.0092], ["H", "2i", 0.2599, 0.8732, 0.0811], ["H", "2i", 0.2592, 0.484, 0.9825], ["H", "2i", 0.365, 0.178, 0.7581], ["H", "2i", 0.4101, 0.2379, 0.0865], ["H", "2i", 0.3894, 0.5739, 0.7763], ["H", "2i", 0.5122, 0.2686, 0.5584], ["O", "2i", 0.0604, 0.7687, 0.0034], ["O", "2i", 0.3634, 0.1973, 0.1714], ["N", "2i", 0.1125, 0.3303, 0.7837], ["N", "2i", 0.2588, 0.567, 0.3919], ["N", "2i", 0.3568, 0.4794, 0.4441], ["N", "2i", 0.4942, 0.3009, 0.9575], ["I", "2i", 0.2455, 0.0796, 0.4417], ["I", "2i", 0.2882, 0.884, 0.7743]], "relaxed_in": "r²SCAN+rVV10", "starting_structure": "a measured one from the Crystallography Open Database"}, "ground_state": {"method": "r²SCAN+rVV10", "program": "our DFT code", "energy_above_hull_meV_per_atom": 344, "magnetic_order": "none"}, "notes_on_the_results": {"notes": ["What a shell has below the lowest energy that is counted, as in the 2s bands of N, O and F, is left out, so its count can be short. That limit may run through a band here, so the marks and centres of H 1s may depend on it.", "The remaining notes are on the crystal's structure and ground state.", "Its volume ends 6% smaller than in the measured structure from which it began. The calculation leaves out thermal and zero-point expansion.", "In our tests on crystals of molecules, so narrow a gap in r²SCAN+rVV10 was typically 25 to 40% narrower than HSE06's, which may itself be too narrow."]}, "run_times": {"this_property": ["Our DFT code, r²SCAN+rVV10 single point with density of states (72 atoms, 36 k-points, 288-point k-mesh for the density of states): 9.4 min on 16 vCPUs (Intel Xeon)."]}}